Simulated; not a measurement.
{"formula": "BiPO4", "space_group": "P2_1/m", "property": "refractive index and optical absorption", "method": {"name": "r²SCAN by independent particles, moved to HSE06's gap, without excitons, local fields, phonons or spin–orbit coupling", "program": "dft", "known_error": "In our tests on 54 crystals with direct gaps over 1.2 eV, it missed the refractive index measured below the gap by 3% on average, while Abbe numbers were about a quarter too high, and absorption near the edge was often only half the measured."}, "notes": ["If p, d or f levels of Bi form a band edge, spin–orbit coupling mixes them, which can brighten a weak or forbidden transition, though not one that parity forbids.", "The onsets share the error of HSE06's gap. In our tests on 56 compounds of Tl, Pb or Bi, HSE06 without spin–orbit coupling missed the measured gap by 0.5 eV on average, and was usually too wide.", "Coordinates of k are in the reciprocal axes of the conventional cell.", "The remaining notes are on the crystal's structure and ground state.", "With spin–orbit coupling a gap in r²SCAN is usually too narrow, so it needn't be nearer the real one than the gap without."], "caution": "Some of these results are doubtful; see the notes after them.", "structure": {"cell": {"a": 4.729, "b": 7.105, "c": 4.883, "beta": 96.7}, "sites": [["Bi", "2e", 0.1627, 0.25, 0.1398], ["P", "2e", 0.6933, 0.25, 0.6259], ["O", "2e", 0.3675, 0.25, 0.605], ["O", "2e", 0.7639, 0.25, 0.324], ["O", "4f", 0.1741, 0.5801, 0.2094]], "relaxed_in": "r²SCAN", "starting_structure": "a calculated one from the Materials Project"}, "values": {"refractive_index_at_long_wavelengths": 1.92, "electronic_permittivity": 3.69, "refractive_index_at_589_nm": 1.96, "refractive_index_at_589_nm_by_polarisation": {"at 34° from a": 1.92, "along b": 1.94, "at 41° from c": 2.01}, "birefringence_at_long_wavelengths": 0.08, "birefringence_at_589_nm": 0.084, "abbe_number": 36, "onset_of_direct_absorption_at_1_per_μm_eV": 5.66, "onset_above_band_gap_eV": 0.37, "onset_of_direct_absorption_at_10_per_μm_eV": 5.79, "direct_absorption_at_589_nm_per_μm": 0, "efficiency_of_an_ideal_solar_cell_0.5_μm_thick_by_direct_absorption_percent": 0.0}, "measured": ["The measured optical gap is 4.2 eV, from a Tauc plot for an indirect gap, at an unstated temperature, by diffuse reflectance, on a powder, taken here to be of the form with space group P2_1/m (Pan et al., Catalysis Science & Technology, 2011).", "A measured optical gap includes the effect of vibrations, which usually narrow it, by as much as 1 eV in the widest gaps. The exciton's binding lowers it too, and only some calculations include that. It can lie above a calculated one where the gap is indirect or forbidden, or where it is read from a Tauc plot, which depends on the kind of transition that is assumed."], "ground_state": {"method": "r²SCAN", "program": "dft", "energy_above_hull_meV_per_atom": 0, "magnetic_order": "none"}, "notes_on_the_results": {"notes": ["Every transition is moved up by 0.78 eV, which makes the least direct gap 5.58 eV, as in HSE06. The band gap in HSE06 is 5.29 eV, and without phonons nothing is absorbed between the two.", "The transition across r²SCAN's least direct gap, at the zone-boundary point k = (0, 0, 0.5), is forbidden or nearly so: its Kane energy 2|p|²/m is under 0.01 eV. The first transition at that point whose mean Kane energy is 1 eV or more lies 0.13 eV higher.", "The polarisations' onsets lie close together: their spread, from where one reaches 1 per μm to where all do, is 0.07 eV.", "Up to 13 eV, the mean ε₂, smoothed, has a peak of 6.0 at 8.0 eV.", "Spin–orbit coupling, which is left out, narrows the least direct gap by 0.82 eV, and may move the onsets by as much.", "The remaining notes are on the crystal's structure and ground state.", "The crystal's relaxation moved far from the starting structure.", "Without spin–orbit coupling, a wide gap in r²SCAN of an oxide of Bi is typically within about 10% of the measured edge of absorption."]}, "run_times": {"this_property": ["HSE06 single point with band energies (12 atoms, 45 k-points, bands at 8 k-points): 17 s on 16 vCPUs (AMD EPYC).", "r²SCAN single point with independent-particle optics, 2 runs (12 atoms, 100 k-points): 15 s (1 k-point for the optics, 23 empty bands) and 3.3 min (36 empty bands) on 4 vCPUs.", "Together these used 19 vCPU-minutes."]}}